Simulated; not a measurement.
{"formula": "C6H6OS4", "space_group": "Cc", "property": "relaxed structure and formation energy", "method": {"name": "r²SCAN+rVV10", "program": "dft", "known_error": "On molecular and organic crystals with hydrogen in our tests, none with a Hubbard U, it put 14 formation energies 0.1 eV per atom below their measured enthalpies, and made volumes 5% too small, on average. Its competing phases and elements may have used any of our builds. Put on one zero, their energies agreed within 0.13 meV per atom in nine of ten, but about one magnetic run in fifty ended in another state."}, "notes": ["The hull is built from a list of measured and predicted phases of these elements, in the same method. Most of those were relaxed by a learned potential and then loosely by DFT, which in a few left the potential's cell as it was.", "The formation energy leaves out zero-point energy, which matters with so much hydrogen.", "The cohesive energy is relative to free atoms, and not to free molecules.", "An organic compound can lie far above the hull and still keep, since its bonds change only over high barriers.", "The groups are judged by their atoms' distances, and leave out bonds to metals.", "A label such as C1 counts that element's sites, in the structure's order.", "The formation energy is relative to graphite, H₂ molecules, O₂ molecules and orthorhombic S₈.", "Our list of phases has no other structure of this formula, so none was compared.", "In a crystal of molecules, the gap in r²SCAN+rVV10 was typically 35 to 45% narrower than by G₀W₀ in our tests."], "structure": {"cell": {"a": 16.194, "b": 4.308, "c": 12.944, "beta": 108.88}, "sites": [["C", "4a", 0, 0.0837, 0], ["C", "4a", 0.1338, 0.2099, 0.6383], ["C", "4a", 0.1568, 0.1637, 0.5476], ["C", "4a", 0.295, 0.1943, 0.8084], ["C", "4a", 0.3366, 0.0897, 0.6368], ["C", "4a", 0.3615, 0.2351, 0.7496], ["H", "4a", 0.2779, 0.0488, 0.3126], ["H", "4a", 0.3143, 0.1494, 0.1369], ["H", "4a", 0.3212, 0.2815, 0.8919], ["H", "4a", 0.3779, 0.4804, 0.7468], ["H", "4a", 0.3919, 0.0889, 0.6061], ["H", "4a", 0.4212, 0.1187, 0.8001], ["O", "4a", 0.4308, 0.2888, 0.4557], ["S", "4a", 0.0326, 0.0634, 0.6354], ["S", "4a", 0.0827, 0.0345, 0.9396], ["S", "4a", 0.1934, 0.4122, 0.7555], ["S", "4a", 0.253, 0.2881, 0.5276]], "relaxed_in": "r²SCAN+rVV10", "before_relaxation": {"source": "a measured one from the Crystallography Open Database", "space_group": "Cc", "cell": {"a": 16.358, "b": 4.501, "c": 13.066, "beta": 108.74}, "sites": [["C", "4a", 0, 0.0705, 0], ["C", "4a", 0.1299, 0.2184, 0.6335], ["C", "4a", 0.1524, 0.1668, 0.545], ["C", "4a", 0.287, 0.1951, 0.8017], ["C", "4a", 0.3285, 0.0874, 0.6325], ["C", "4a", 0.3528, 0.2253, 0.7433], ["H", "4a", 0.2712, 0.0128, 0.3009], ["H", "4a", 0.3075, 0.1121, 0.137], ["H", "4a", 0.3145, 0.2511, 0.8766], ["H", "4a", 0.3637, 0.4351, 0.7367], ["H", "4a", 0.3803, 0.0696, 0.6122], ["H", "4a", 0.4064, 0.1363, 0.7878], ["O", "4a", 0.4305, 0.306, 0.4568], ["S", "4a", 0.0292, 0.0746, 0.6317], ["S", "4a", 0.079, 0.0282, 0.939], ["S", "4a", 0.188, 0.412, 0.7489], ["S", "4a", 0.2475, 0.2842, 0.5251]]}}, "values": {"formation_energy_eV_per_atom": -0.075, "energy_above_hull_meV_per_atom": 189, "cohesive_energy_eV_per_atom": 4.51, "band_gap_eV": 2.87, "gap_is_direct": false, "least_direct_gap_eV": 3.02, "density_g_per_cm3": 1.73, "volume_Å3_per_atom": 12.56, "magnetic_order": "none", "covalent_groups_of_non_metals_per_formula_unit": {"C6H6OS4": 1}, "dimensions_of_bonding": 0, "is_polar": true, "nearest_neighbours_Å": {"C–H": 1.09, "C–O": 1.21, "C–C": 1.36, "C–S": 1.74}, "neighbours": {"C1": "1 O at 1.21 Å and 2 S at 1.77 and 1.78 Å", "C2 and C3": "1 C at 1.36 Å and 2 S at 1.74 to 1.75 Å", "C4 and C5": "2 H at 1.09 Å (108° apart), 1 C at 1.52 Å and 1 S at 1.82 Å (C–C–S 117°)", "C6": "2 H at 1.09 and 1.10 Å (107° apart) and 2 C at 1.52 Å (C–C–C 115°)", "H1, H2, H3, H4, H5 and H6": "1 C at 1.09 to 1.10 Å", "O": "1 C at 1.21 Å", "S1, S2, S3 and S4": "2 C at 1.74 to 1.82 Å (97 to 104° apart)"}, "lowest_mixture_of_other_formulas": [{"formula": "CH4", "space_group": "I-43m", "share_of_atoms": 0.294, "formation_energy_eV_per_atom": -0.258, "structure_is_from": "the Materials Project"}, {"formula": "C", "share_of_atoms": 0.294}, {"formula": "S", "share_of_atoms": 0.235}, {"formula": "H2O", "space_group": "R-3", "share_of_atoms": 0.176, "formation_energy_eV_per_atom": -1.067, "structure_is_from": "the Materials Project"}], "energy_above_that_mixture_meV_per_atom": 189}, "measured": ["Measured at an unlisted temperature: a = 16.358 Å, b = 4.501 Å, c = 13.066 Å and β = 108.74° (Xue et al., Acta Crystallographica C, 2003; COD 2013573). The relaxed volume is 6.2% smaller. In the measured cell, the relaxed fractional coordinates put every atom but H within 0.11 Å of its measured place, and every H within 0.26 Å. A measured place of H is often rough, above all where it was found with X-rays, which hardly see H and put it too near the atom that it is bonded to.", "Measured: volume 13.40 Å³/atom (293 K, diffraction)."], "notes_on_the_results": {"notes": ["DFT reaches this structure both by itself and after a learned potential has taken the relaxation's first steps. No distortion of lower symmetry was looked for, except any that an order of spins or orbitals brings, so the crystal may be unstable against one.", "Its volume ends 6% smaller than in the measured structure from which it began. The calculation leaves out thermal and zero-point expansion.", "The strongest bonds, judged by their lengths, form separate C₆H₆OS₄ groups, and the shortest contact between those is H–H at 2.16 Å. Between atoms other than H it is C–O at 3.18 Å.", "The relaxed crystal is itself among the listed phases, and the Materials Project or the COD lists a sample in its space group.", "No moments survive from a start with parallel spins.", "The band gap is indirect, from the zone-boundary point k = (0.5, 0.5, 0) to the zone-boundary point k = (1, 0, 0). The least direct gap lies at the zone-boundary point k = (0.5, 0.5, 0). Here k is in the reciprocal axes of the conventional cell."]}, "run_times": {"relaxation_and_ground_state": ["The learned potential PET-MAD, first guess at the structure, which DFT may not use (34 atoms): 39 s on 4 vCPUs (AMD EPYC).", "r²SCAN+rVV10 single point, 2 runs (34 atoms, 25 k-points, spin-polarised): 8 to 12 s each on 16 vCPUs (AMD EPYC).", "r²SCAN+rVV10 relaxation, 4 runs (34 atoms): from 11 s (25 k-points, 5 steps) to 26 s (25 k-points, 11 steps) on 16 vCPUs, summing to 72 s.", "r²SCAN+rVV10 single point with band energies, 2 runs (34 atoms, 36 k-points): 20 s (bands at 50 k-points) and 22 s (bands at 28 k-points) on 16 vCPUs (Intel Xeon).", "Together these used 38 vCPU-minutes."]}}